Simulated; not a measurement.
{"formula": "HgZnS2", "space_group": "P-4m2", "property": "Raman spectrum", "method": {"name": "harmonic modes at Γ, from force constants, Born charges and Raman tensors by perturbation theory in r²SCAN, with Placzek's formula for a powder's areas at 532 nm and 300 K, off resonance", "program": "The DFT code, with our own scripts for the modes, their symmetries and their areas", "known_error": "In our tests on 40 insulators, half of 110 measured Raman lines were met within 1.4%, and nine in ten within 7%; the line of largest area was the one that is measured strongest in 8 of 10 crystals (whose spectra we took from memory), and no efficiency was set against a measured one."}, "notes": ["Strongest means of largest area. Widths aren't calculated, and a narrow line may stand taller.", "Only a few kinds of bond are examined in naming a mode's motion, so it may also stretch others.", "The values leave out spin–orbit coupling."], "caution": "Some of these results are doubtful; see the notes after them.", "values": {"lines_allowed_by_symmetry": 6, "strongest_line_cm-1": 301, "strongest_line_percent_of_area": 57, "strongest_line_efficiency_1e-9_per_cm_per_sr": 870, "total_efficiency_1e-9_per_cm_per_sr": 1500, "lines": [{"frequency_cm-1": 40, "symmetry": "E", "area_percent_of_strongest": null, "kinetic_energy_and_motion": "Zn 47%, Hg 34%, S 19%"}, {"frequency_cm-1": 148, "symmetry": "B2", "area_percent_of_strongest": 7, "kinetic_energy_and_motion": "Zn 45%, Hg 38%, S 17%"}, {"frequency_cm-1": 210, "symmetry": "E", "area_percent_of_strongest": 19, "kinetic_energy_and_motion": "S 80%, Zn 16%"}, {"frequency_cm-1": 238, "symmetry": "B2", "area_percent_of_strongest": 7, "kinetic_energy_and_motion": "S 63%, Zn 35%; stretches Zn–S"}, {"frequency_cm-1": 287, "symmetry": "E", "area_percent_of_strongest": 44, "kinetic_energy_and_motion": "S 82%, Zn 17%; stretches Zn–S"}, {"frequency_cm-1": 301, "symmetry": "A1", "area_percent_of_strongest": 100, "kinetic_energy_and_motion": "S 100%"}], "optical_modes_by_where_symmetry_allows_them": {"Raman": "A1", "Raman and infrared": "2B2 + 3E"}, "mean_electronic_permittivity": 7.1}, "structure": {"cell": {"a": 3.963, "c": 5.744}, "sites": [["Hg", "1a", 0, 0, 0], ["Zn", "1c", 0.5, 0.5, 0.5], ["S", "2g", 0, 0.5, 0.28]], "relaxed_in": "r²SCAN", "starting_structure": "a calculated one from the Open Quantum Materials Database"}, "ground_state": {"method": "r²SCAN", "program": "dft", "energy_above_hull_meV_per_atom": 34, "magnetic_order": "none"}, "notes_on_the_results": {"notes": ["Its lines under 50 cm⁻¹ aren't counted among the strongest, in the shares or in the efficiencies. They lie close to the laser's own line, and their areas go nearly as the inverse square of an unsure frequency. As calculated, and in percent of the strongest line above 50 cm⁻¹, the area is 704 at 40 cm⁻¹.", "In the vibration at 301 cm⁻¹, with the largest move of an atom taken as 0.1 Å, the first-order changes of length include +0.05 Å for Zn–S (2.35 Å long) and −0.06 Å for Hg–S (2.55 Å long).", "With a least direct gap of only 0.91 eV in r²SCAN, the Raman strengths are rough, and in our test a gap of 1.2 eV gave ZnO the wrong strongest line. They grow fast as a gap narrows, so any error in the gap shows in them, and a laser of 2.33 eV that is near the real gap, or above it, gives other strengths, by resonance.", "Polar modes are given at their transverse frequencies, with only the Raman area that is scattered within about 15 cm⁻¹ of those. Their longitudinal and oblique waves scatter at other frequencies, up to 307 cm⁻¹, and are left out of the lines, the total and the shares.", "A separate calculation of its harmonic spectrum, by frozen waves, found no imaginary mode at its own wavevectors.", "The remaining notes are on the crystal's structure and ground state.", "Learned potentials relaxed some other structures of this formula and put them higher, and DFT didn't calculate them, so one may still be lower.", "Without spin–orbit coupling, a narrow gap in r²SCAN of a compound of Sb, Te, Hg or Tl can be too wide as well as too narrow."]}, "run_times": {"this_property": ["r²SCAN DFPT Γ-point phonons, permittivity and Born charges with their ground state (4 atoms, 256 k-points, 864-point k-mesh for the density and further k-points of its own for the field's response): 69 s on 4 vCPUs (AMD EPYC).", "r²SCAN DFPT Raman tensors and χ⁽²⁾ with their ground state (4 atoms, 144 k-points, 1,960-point k-mesh for the density and further k-points of its own for the field's response): 2.8 min on 16 vCPUs (AMD EPYC).", "Together these used 49 vCPU-minutes."]}}